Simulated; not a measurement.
{"subject": "A step of wet etching: the Al–O bond of AlCl₂(H₂O)–OAl(OH)₂(H₂O), attacked in water by HF₂⁻, with 3 further water molecules", "context": "The cluster is a free molecule that stands for one site of Al₂O₃, with no lattice to hold it. A metal starts with at most four neighbours here, fewer than it has in many solids, and so may react far more easily than its film. Its levels include its uptake of water, which is taken to be fast, so they aren't like for like with a nonmetal's. It can take up only the case's own few waters, which it shares with any second metal, so it may still have too few. The etchant is met in buffered and dilute HF. Clusters and etchants are crossed systematically, so this needn't be a workable etch, and one step's rate isn't a film's etch rate.", "cluster_smiles": "[OH][Al]([OH])(<-[OH2])[O:2][Al:1](<-[OH2])([Cl])[Cl]", "etchant_smiles": "[F-:3].F", "numbered_atoms": "1 is the centre, 2 leaves it, and 3 or an atom like it attacks. Protons on N, O, S and halogens are free to move, so the names are of the starting forms.", "total_charge": -1, "method": {"search": "A learned potential (OrbMol-v2), with a correction for the solvent that we fitted to DFT, searched at random for the complexes, intermediates and saddles, with protons passing directly or by way of the other molecules. It kept only paths on which the named etchant breaks the named bond, though a water may bind the centre too, and which leave the cluster's other bonds whole. So an attack by another of the molecules, on another bond or on a capping group may be faster. It also left out structures with a further bridge to a metal, which can be much lower. Most of that search ran on a quicker network that we taught to copy the potential, which then refined the lowest. A second search tried more of the waters on each metal, and other ways of sharing them and their protons, at the minima and saddles of the likelier paths, and a third did so again at those that then seemed to decide the barrier. DFT converged those that seemed clearly lower, and ωB97M-V chose among them. B3LYP-D4 binds each of a metal's ligands about 10 kJ/mol more weakly than ωB97M-V. That, and its liking for H₃O⁺, were then allowed for in choosing those forms, the paths and the side wells. All structures are closed shells, so no path by way of radicals, or of the solid's own electrons and holes, was searched.", "structures_and_vibrations": "B3LYP-D4 in PySCF, in a C-PCM continuum of water with SMD's radii (but at least 2 Å for metals), then converged the lowest candidates, followed each saddle downhill to both its ends by relaxations in short steps, and gave the vibrations, by differences of its forces. Its basis is def2-SVP on H to F, and def2-TZVP on heavier atoms without the main groups' f functions, with diffuse functions on N, chalcogens and halogens. Every structure, vibration and energy here is from DFT or beyond. ", "energies": "Final energies are single points by PySCF, in the def2-TZVPD basis with density fitting, in SMD's continuum of water at 25 °C, with SMD18's radii for Br and I and at least 2 Å for each metal. Elements past Kr have def2's scalar-relativistic core potentials, and there is no other relativity, no spin–orbit coupling and no counterpoise correction. The second continuum is C-PCM, with 1.2 times the van der Waals radii (1.32 Å for H, and at least 2.4 Å for metals) and no surface tensions. The values in a vacuum are on the same structures. There most ions with two or more negative charges don't bind their last electrons, which only the basis holds in. CCSD(T) is a composite estimate of its basis limit in a vacuum, with ωB97M-V's solvation energy added: Hartree–Fock in quadruple zeta, MP2's correlation extrapolated from triple and quadruple zeta (both by PySCF), and Psi4's DLPNO-CCSD(T) less its local MP2 in triple zeta, with its normal cut-offs, but for a tight one on pairs and looser ones on triples. The bases are jun-cc-pV(n+d)Z for H, B to F and Al to Cl, cc-pwCVnZ for the d block, and aug-cc-pwCVnZ less its highest diffuse shell for the heavier p block, with core potentials from Cu on. The d block's outer cores and the heavier p block's d shells are correlated, and other cores are frozen. On 14 small reactions of ours, the local approximation was 0.014 eV (0.6% of their mean size) from canonical CCSD(T) on average, and at most 0.04 eV (3%), and bound every complex a little too weakly.", "charges_and_bond_orders": "Charges, Wiberg's bond orders (both in intrinsic atomic orbitals) and frontier levels are ωB97M-V's in SMD. Atoms are numbered by their lines in that point's own structure, and angles are in degrees.", "free_energies": "A free energy adds to each method's energy the zero-point and thermal terms of a rigid rotor and harmonic oscillator, with Grimme's free-rotor entropy for soft modes, at 1 mol/L. Each state is the lowest arrangement that was found for it, with no symmetry number or entropy of conformers, so values are for one bond. Changes of conformer and of hydrogen bonds, the moves of protons away from an intermediate's centre or within the reactants' and products' complexes, and a metal's uptake of water are all taken to be fast.", "barriers_and_rates": "The barrier is the largest rise in free energy along the path, from the separate reactants, their complex, or any intermediate that is reached before that rise's top. B3LYP-D4, with estimated thermal terms, judges which minima off the path are so reached. But where such a minimum seemed deep enough to raise the barrier, and its way in lay within about 30 kJ/mol of that top, ωB97M-V at 25 °C settles it for all methods. Every method's barrier is along the path that is lowest by ωB97M-V, which needn't be its own lowest. Rates are Eyring's, with no tunnelling or recrossing. The continuum is that of pure water at 25 °C at every temperature, which is a rough stand-in for a hot or concentrated bath, and its own entropy is counted in the energy. Bringing molecules together costs a gas's entropy here, so a barrier from the separate reactants probably grows too fast with temperature, by roughly 15 kJ/mol in 100 K, and these rates give no reliable activation energy."}, "known_errors": "These calculations missed their check against measurements, in every method. On 31 measured rates of molecules in water, ωB97M-V's barriers are 13 kJ/mol (17%) off on average, which is over a hundredfold in rate. It orders 49 of 53 clearly different pairs of molecules' rates rightly, but its differences are about as far off as the measured ones are large. Against 19 etch rates of Si, Ge and their compounds, each taken as one site's barrier, it's 27 kJ/mol (30%) off, and orders only 16 of 21 clear pairs rightly, so it doesn't predict selectivities. Its 22 activation energies are 30 kJ/mol (51%) too low on average. No molecule tested an oxidation, fluoride's attack on Si, or any bond of Si or Ge but Si–O, and nothing tested HfO₂, ZrO₂, a low-k film or any III–V compound but AlN. For metals, ωB97M-V's barriers are 15 kJ/mol (29%) too low on average for eight exchanges on dissolved Al and Ga. Against nine etch rates of metals' oxides they are 44 (54%) too low, and order only 8 of 14 clear pairs rightly. In our own tests, three new searches in place of the one, with an earlier and less thorough way of following them up, moved 102 barriers by 4 kJ/mol (6%) on average, 13 of them by over 10, and by at most 26. Converging and vibrating the structures again in a triple-zeta basis on every atom moved 21 smaller cases' barriers by 1.2 kJ/mol (1.4%) on average, and by at most 4. The forces leave out the grid's response. Adding it, on a finer grid, moved 34 structures' free energies by 0.3 kJ/mol on average (0.4% of a typical barrier), and by at most 3.", "separate_reactants": {"about": "The zero of every level is the cluster alone at 1 mol/L, and the etchant together with its waters at 1 mol/L, each in the continuum. The cluster's form has OH(Al) and OH(Al)(Al) in place of the named form's O(Al)(Al) and OH₂(Al), since none was found that is clearly lower by ωB97M-V. Its metal has taken up no more water there, so the other levels include any that it then binds. The etchant's waters are arranged as in a further search, for forms with fewer hydrogen bonds, whose softer vibrations lower the free energy. ", "cluster": {"centre": "Al6", "centre's_charge": 1.28, "centre's_neighbours": [{"atoms": "Al6–O5", "group": "OH(Al), which leaves", "length_ang": 1.819, "bond_order": 0.43, "charge": -0.89, "hydrogen_bonds_accepted": 0}, {"atoms": "Al6–O7", "group": "OH", "length_ang": 1.75, "bond_order": 0.56, "charge": -0.91, "hydrogen_bonds_accepted": 1, "angle_from_the_leaving_atom": 100}, {"atoms": "Al6–Cl8", "group": "Cl", "length_ang": 2.155, "bond_order": 0.81, "charge": -0.46, "hydrogen_bonds_accepted": 0, "angle_from_the_leaving_atom": 110}, {"atoms": "Al6–Cl9", "group": "Cl", "length_ang": 2.153, "bond_order": 0.81, "charge": -0.46, "hydrogen_bonds_accepted": 0, "angle_from_the_leaving_atom": 108}], "highest_filled_eV": -10.762, "lowest_empty_eV": 0.358, "imaginary_modes_counted_as_real_per_cm": ["12i"]}, "etchant_with_its_waters": {"molecules": "HF₂⁻ + 3 H₂O", "highest_filled_eV": -11.33, "imaginary_modes_counted_as_real_per_cm": ["52i"]}}, "mechanism": "binding first: the metal takes a new group, beside its waters or in place of one, and the bond breaks afterwards", "lowest_path_found": [{"point": "the reactants' complex", "molecules": "Al₂H₁₀O₇Cl₂ + HF + F⁻ + H₂O", "free_energy_at_25_C_kJ_per_mol": {"ωB97M-V": -25.6, "PBE0-D3(BJ)": -19.8, "r²SCAN-D4": -35.4, "LC-ωPBE-D3(BJ)": -18.7, "ωB97M-V in C-PCM": -55.1}, "energy_without_thermal_terms_by_ωB97M-V_kJ_per_mol": -118.4, "centre": "Al6", "centre's_charge": 1.21, "centre's_neighbours": [{"atoms": "Al6–O5", "group": "OH(Al), which leaves", "length_ang": 1.904, "bond_order": 0.38, "charge": -0.88, "hydrogen_bonds_accepted": 0}, {"atoms": "Al6–O7", "group": "OH₂", "length_ang": 1.956, "bond_order": 0.35, "charge": -0.73, "hydrogen_bonds_accepted": 0, "angle_from_the_leaving_atom": 174}, {"atoms": "Al6–Cl8", "group": "Cl", "length_ang": 2.315, "bond_order": 0.62, "charge": -0.57, "hydrogen_bonds_accepted": 0, "angle_from_the_leaving_atom": 91}, {"atoms": "Al6–Cl9", "group": "Cl", "length_ang": 2.333, "bond_order": 0.61, "charge": -0.58, "hydrogen_bonds_accepted": 0, "angle_from_the_leaving_atom": 93}, {"atoms": "Al6–O12", "group": "OH₂", "length_ang": 1.947, "bond_order": 0.35, "charge": -0.74, "hydrogen_bonds_accepted": 0, "angle_from_the_leaving_atom": 88}, {"atoms": "Al6–O13", "group": "OH₂", "length_ang": 1.936, "bond_order": 0.36, "charge": -0.73, "hydrogen_bonds_accepted": 0, "angle_from_the_leaving_atom": 91}]}, {"point": "saddle 1", "what": "Between the two ends of its descents, Al6–F10 forms and H17 moves from F10 to O4.", "unstable_mode_per_cm": "118i", "that_mode_mostly_changes": ["Al6–F10"], "free_energy_at_25_C_kJ_per_mol": {"ωB97M-V": -2.2, "PBE0-D3(BJ)": 7.0, "r²SCAN-D4": -15.2, "LC-ωPBE-D3(BJ)": 6.5, "ωB97M-V in C-PCM": -30.1}, "energy_without_thermal_terms_by_ωB97M-V_kJ_per_mol": -100.1, "centre": "Al6", "centre's_charge": 1.22, "centre's_neighbours": [{"atoms": "Al6–O5", "group": "OH(Al), which leaves", "length_ang": 1.908, "bond_order": 0.37, "charge": -0.89, "hydrogen_bonds_accepted": 0}, {"atoms": "Al6–Cl8", "group": "Cl", "length_ang": 2.317, "bond_order": 0.63, "charge": -0.57, "hydrogen_bonds_accepted": 0, "angle_from_the_leaving_atom": 168}, {"atoms": "Al6–Cl9", "group": "Cl", "length_ang": 2.257, "bond_order": 0.67, "charge": -0.55, "hydrogen_bonds_accepted": 0, "angle_from_the_leaving_atom": 93}, {"atoms": "Al6–F10", "group": "FH", "length_ang": 2.639, "bond_order": 0.12, "charge": -0.58, "hydrogen_bonds_accepted": 0, "angle_from_the_leaving_atom": 85}, {"atoms": "Al6–O12", "group": "OH", "length_ang": 1.803, "bond_order": 0.51, "charge": -0.91, "hydrogen_bonds_accepted": 1, "angle_from_the_leaving_atom": 89}, {"atoms": "Al6–O13", "group": "OH₂", "length_ang": 1.904, "bond_order": 0.39, "charge": -0.73, "hydrogen_bonds_accepted": 0, "angle_from_the_leaving_atom": 87}], "other_changing_bonds": [{"atoms": "O4–H17", "length_ang": 1.279, "bond_order": 0.35}, {"atoms": "F10–H17", "length_ang": 1.084, "bond_order": 0.46}]}, {"point": "intermediate 1", "what": "an intermediate with the bond whole, and a new group other than water on the metal", "molecules": "Al₂H₁₁O₇Cl₂F + F⁻ + H₂O", "free_energy_at_25_C_kJ_per_mol": {"ωB97M-V": -58.2, "PBE0-D3(BJ)": -41.6, "r²SCAN-D4": -63.3, "LC-ωPBE-D3(BJ)": -44.1, "ωB97M-V in C-PCM": -88.5}, "energy_without_thermal_terms_by_ωB97M-V_kJ_per_mol": -166.0, "centre": "Al6", "centre's_charge": 1.23, "centre's_neighbours": [{"atoms": "Al6–O5", "group": "OH(Al), which leaves", "length_ang": 1.916, "bond_order": 0.36, "charge": -0.9, "hydrogen_bonds_accepted": 0}, {"atoms": "Al6–O7", "group": "OH₂", "length_ang": 1.964, "bond_order": 0.34, "charge": -0.73, "hydrogen_bonds_accepted": 0, "angle_from_the_leaving_atom": 85}, {"atoms": "Al6–Cl8", "group": "Cl", "length_ang": 2.325, "bond_order": 0.62, "charge": -0.58, "hydrogen_bonds_accepted": 0, "angle_from_the_leaving_atom": 173}, {"atoms": "Al6–Cl9", "group": "Cl", "length_ang": 2.355, "bond_order": 0.59, "charge": -0.6, "hydrogen_bonds_accepted": 0, "angle_from_the_leaving_atom": 88}, {"atoms": "Al6–F10", "group": "F", "length_ang": 1.793, "bond_order": 0.42, "charge": -0.65, "hydrogen_bonds_accepted": 1, "angle_from_the_leaving_atom": 91}, {"atoms": "Al6–O12", "group": "OH₂", "length_ang": 1.969, "bond_order": 0.34, "charge": -0.74, "hydrogen_bonds_accepted": 0, "angle_from_the_leaving_atom": 89}], "imaginary_modes_counted_as_real_per_cm": ["63i"]}, {"point": "saddle 2", "what": "Between the two ends of its descents, Al6–F10 forms and H24 moves from F10 to O13.", "unstable_mode_per_cm": "67i", "that_mode_mostly_changes": ["Al6–F10"], "free_energy_at_25_C_kJ_per_mol": {"ωB97M-V": -24.2, "PBE0-D3(BJ)": -19.8, "r²SCAN-D4": -34.9, "LC-ωPBE-D3(BJ)": -13.7, "ωB97M-V in C-PCM": -46.5}, "energy_without_thermal_terms_by_ωB97M-V_kJ_per_mol": -113.2, "centre": "Al6", "centre's_charge": 1.25, "centre's_neighbours": [{"atoms": "Al6–O5", "group": "OH(Al), which leaves", "length_ang": 1.873, "bond_order": 0.39, "charge": -0.89, "hydrogen_bonds_accepted": 0}, {"atoms": "Al6–O7", "group": "OH₂", "length_ang": 1.938, "bond_order": 0.35, "charge": -0.72, "hydrogen_bonds_accepted": 0, "angle_from_the_leaving_atom": 87}, {"atoms": "Al6–Cl8", "group": "Cl", "length_ang": 2.318, "bond_order": 0.62, "charge": -0.55, "hydrogen_bonds_accepted": 1, "angle_from_the_leaving_atom": 87}, {"atoms": "Al6–Cl9", "group": "Cl", "length_ang": 2.227, "bond_order": 0.69, "charge": -0.52, "hydrogen_bonds_accepted": 0, "angle_from_the_leaving_atom": 101}, {"atoms": "Al6–F10", "group": "FH", "length_ang": 2.833, "bond_order": 0.09, "charge": -0.56, "hydrogen_bonds_accepted": 1, "angle_from_the_leaving_atom": 78}, {"atoms": "Al6–F11", "group": "F", "length_ang": 1.731, "bond_order": 0.5, "charge": -0.68, "hydrogen_bonds_accepted": 0, "angle_from_the_leaving_atom": 155}], "other_changing_bonds": [{"atoms": "F10–H24", "length_ang": 1.102, "bond_order": 0.45}, {"atoms": "O13–H24", "length_ang": 1.259, "bond_order": 0.38}], "other_imaginary_modes_counted_as_real_per_cm": ["7i"]}, {"point": "intermediate 2", "what": "an intermediate with the bond whole, and a new group other than water on the metal", "molecules": "Al₂H₉O₆Cl₂F₂⁻ + 2 H₂O", "free_energy_at_25_C_kJ_per_mol": {"ωB97M-V": -77.1, "PBE0-D3(BJ)": -56.6, "r²SCAN-D4": -80.1, "LC-ωPBE-D3(BJ)": -58.5, "ωB97M-V in C-PCM": -111.2}, "energy_without_thermal_terms_by_ωB97M-V_kJ_per_mol": -184.1, "centre": "Al6", "centre's_charge": 1.24, "centre's_neighbours": [{"atoms": "Al6–O5", "group": "OH(Al), which leaves", "length_ang": 1.952, "bond_order": 0.35, "charge": -0.89, "hydrogen_bonds_accepted": 0}, {"atoms": "Al6–O7", "group": "OH₂", "length_ang": 2.03, "bond_order": 0.31, "charge": -0.72, "hydrogen_bonds_accepted": 0, "angle_from_the_leaving_atom": 88}, {"atoms": "Al6–Cl8", "group": "Cl", "length_ang": 2.344, "bond_order": 0.6, "charge": -0.6, "hydrogen_bonds_accepted": 0, "angle_from_the_leaving_atom": 91}, {"atoms": "Al6–Cl9", "group": "Cl", "length_ang": 2.352, "bond_order": 0.6, "charge": -0.6, "hydrogen_bonds_accepted": 0, "angle_from_the_leaving_atom": 174}, {"atoms": "Al6–F10", "group": "F", "length_ang": 1.803, "bond_order": 0.41, "charge": -0.65, "hydrogen_bonds_accepted": 1, "angle_from_the_leaving_atom": 88}, {"atoms": "Al6–F11", "group": "F", "length_ang": 1.793, "bond_order": 0.42, "charge": -0.66, "hydrogen_bonds_accepted": 1, "angle_from_the_leaving_atom": 88}]}, {"point": "saddle 3", "what": "Between the two ends of its descents, Al6–O5 breaks.", "unstable_mode_per_cm": "70i", "that_mode_mostly_changes": ["O5–Al6"], "free_energy_at_25_C_kJ_per_mol": {"ωB97M-V": -40.2, "PBE0-D3(BJ)": -32.9, "r²SCAN-D4": -48.5, "LC-ωPBE-D3(BJ)": -25.7, "ωB97M-V in C-PCM": -68.4}, "energy_without_thermal_terms_by_ωB97M-V_kJ_per_mol": -131.5, "centre": "Al6", "centre's_charge": 1.26, "centre's_neighbours": [{"atoms": "Al6–O5", "group": "OH(Al), which leaves", "length_ang": 2.868, "bond_order": 0.09, "charge": -0.91, "hydrogen_bonds_accepted": 1}, {"atoms": "Al6–O7", "group": "OH₂", "length_ang": 1.945, "bond_order": 0.35, "charge": -0.73, "hydrogen_bonds_accepted": 0, "angle_from_the_leaving_atom": 78}, {"atoms": "Al6–Cl8", "group": "Cl", "length_ang": 2.234, "bond_order": 0.7, "charge": -0.54, "hydrogen_bonds_accepted": 0, "angle_from_the_leaving_atom": 174}, {"atoms": "Al6–Cl9", "group": "Cl", "length_ang": 2.325, "bond_order": 0.6, "charge": -0.57, "hydrogen_bonds_accepted": 0, "angle_from_the_leaving_atom": 75}, {"atoms": "Al6–F10", "group": "F", "length_ang": 1.763, "bond_order": 0.45, "charge": -0.64, "hydrogen_bonds_accepted": 1, "angle_from_the_leaving_atom": 82}, {"atoms": "Al6–F11", "group": "F", "length_ang": 1.754, "bond_order": 0.47, "charge": -0.66, "hydrogen_bonds_accepted": 1, "angle_from_the_leaving_atom": 83}]}, {"point": "the products' complex", "molecules": "AlH₄O₂Cl₂F₂⁻ + AlH₅O₄ + 2 H₂O", "free_energy_at_25_C_kJ_per_mol": {"ωB97M-V": -61.3, "PBE0-D3(BJ)": -50.8, "r²SCAN-D4": -66.8, "LC-ωPBE-D3(BJ)": -45.1, "ωB97M-V in C-PCM": -97.0}, "energy_without_thermal_terms_by_ωB97M-V_kJ_per_mol": -153.2, "centre": "Al6", "centre's_charge": 1.26, "centre's_neighbours": [{"atoms": "Al6–O5", "group": "OH(Al), which leaves", "length_ang": 4.071, "bond_order": 0, "charge": -0.93, "hydrogen_bonds_accepted": 1}, {"atoms": "Al6–O7", "group": "OH₂", "length_ang": 2.017, "bond_order": 0.32, "charge": -0.72, "hydrogen_bonds_accepted": 0}, {"atoms": "Al6–Cl8", "group": "Cl", "length_ang": 2.351, "bond_order": 0.6, "charge": -0.6, "hydrogen_bonds_accepted": 0}, {"atoms": "Al6–Cl9", "group": "Cl", "length_ang": 2.365, "bond_order": 0.58, "charge": -0.61, "hydrogen_bonds_accepted": 0}, {"atoms": "Al6–F10", "group": "F", "length_ang": 1.797, "bond_order": 0.4, "charge": -0.63, "hydrogen_bonds_accepted": 1}, {"atoms": "Al6–F11", "group": "F", "length_ang": 1.763, "bond_order": 0.45, "charge": -0.71, "hydrogen_bonds_accepted": 0}, {"atoms": "Al6–O13", "group": "OH₂", "length_ang": 1.971, "bond_order": 0.33, "charge": -0.72, "hydrogen_bonds_accepted": 0}]}], "barrier": {"at_25_C_kJ_per_mol": {"ωB97M-V": 36.9, "PBE0-D3(BJ)": 26.8, "r²SCAN-D4": 31.5, "LC-ωPBE-D3(BJ)": 32.7, "ωB97M-V in C-PCM": 42.9}, "range_over_the_methods_kJ_per_mol": 16.1, "that_range_as_percent_of_ωB97M-V's_barrier": 44, "by_ωB97M-V_it_runs": "from intermediate 2 to saddle 3", "its_parts_by_ωB97M-V_kJ_per_mol": {"energy_in_a_vacuum": -14.1, "the_continuum": 66.8, "zero_point_energy": -11.1, "thermal_enthalpy": 1.7, "minus_T_times_entropy": -6.4}, "the_same_rise_by_the_structures'_B3LYP-D4_kJ_per_mol": 21.0}, "rates": [{"celsius": 25, "barrier_by_ωB97M-V_kJ_per_mol": 36.9, "log10_of_the_rate_per_second_with_1_mol_per_L_of_etchant": {"ωB97M-V": 6.3, "PBE0-D3(BJ)": 8.1, "r²SCAN-D4": 7.3, "LC-ωPBE-D3(BJ)": 7.1, "ωB97M-V in C-PCM": 5.3}}, {"celsius": 80, "barrier_by_ωB97M-V_kJ_per_mol": 36.3, "log10_of_the_rate_per_second_with_1_mol_per_L_of_etchant": {"ωB97M-V": 7.5, "PBE0-D3(BJ)": 8.7, "r²SCAN-D4": 8.3, "LC-ωPBE-D3(BJ)": 8.1, "ωB97M-V in C-PCM": 6.6}}], "net_reaction": {"about": "That bond's reaction with the neutral reagent, between separate molecules in the continuum with no explicit water, each at 1 mol/L but for water, which is pure. The form of [OH][Al]([OH])(<-[OH2])[O][Al](<-[OH2])([Cl])[Cl] that is used has OH(Al) and OH(Al)(Al) in place of the named form's O(Al)(Al) and OH₂(Al), since none was found that is clearly lower by ωB97M-V. Against eight measured equilibria, ωB97M-V's net reactions are 28 kJ/mol (109%) too favourable for the four in which HF replaces a borate's OH, and 6 (47%) off on average for the rest. Against the NBS tables (Wagman et al., J. Phys. Chem. Ref. Data 11, Suppl. 2, 1982), ωB97M-V in SMD hydrates a lone HF 14 kJ/mol (43%) too weakly, and a water 4 kJ/mol (16%) too strongly, which by itself makes the side with HF too high.", "smiles": "F + [OH][Al]([OH])(<-[OH2])[O][Al](<-[OH2])([Cl])[Cl] >> [OH2]->[Al]([F])([Cl])[Cl] + [OH][Al]([OH])([OH])<-[OH2]", "free_energy_at_25_C_kJ_per_mol": {"ωB97M-V": -13.4, "PBE0-D3(BJ)": -5.7, "r²SCAN-D4": -10.2, "LC-ωPBE-D3(BJ)": -9.0, "CCSD(T)": -15.3, "ωB97M-V in C-PCM": -0.4}, "energy_without_thermal_terms_by_ωB97M-V_kJ_per_mol": 4.3}, "other_saddles_or_held_points": {"about": "These are the structures' own B3LYP-D4 energies, with no thermal terms, above the reactants' complex. None is on the paths above.", "list": [{"between": ["intermediate 2", "an intermediate with the bond whole, and a new group other than water on the metal"], "is_a_saddle": true, "energy_kJ_per_mol": 12.5, "changing_bonds_ang": ["O–H 1.45", "O–H 1.51", "O–H 1.30", "O–H 1.04", "O–H 1.05", "O–H 1.13"]}, {"between": ["the products' complex", "intermediate 1"], "is_a_saddle": true, "energy_kJ_per_mol": 16.7, "changing_bonds_ang": ["O–Al 2.79"]}, {"between": ["an intermediate with the bond whole, and a new group other than water on the metal", "an intermediate with the bond whole, and a new group other than water on the metal"], "is_a_saddle": true, "energy_kJ_per_mol": 22.1, "changing_bonds_ang": ["O–H 1.10", "Al–F 2.40", "F–H 1.27"]}]}, "starts_in_the_search": 10015, "series": ["MCl₂(H₂O)–OM(OH)₂(H₂O), in which what changes is the element M", "AlCl₂(H₂O)–OAl(OH)₂(H₂O) with each etchant"], "structures_ang": {"the separate cluster": ["O -2.290 -1.259 1.326", "Al -0.716 -0.586 1.120", "O -0.046 -0.225 2.669", "O 0.404 -1.656 0.121", "O -0.722 0.831 -0.040", "Al 0.448 1.395 -1.314", "O 1.242 -0.122 -1.676", "Cl 1.769 2.876 -0.476", "Cl -0.681 2.215 -2.953", "H -2.800 -1.521 0.548", "H 0.825 0.193 2.715", "H 0.880 -1.161 -0.658", "H 1.033 -2.251 0.562", "H 2.134 -0.154 -2.049", "H -1.479 1.426 0.107"], "the reactants' complex": ["O 1.906 0.036 1.164", "Al 1.043 -1.406 1.677", "O -0.131 -1.084 2.990", "O 1.997 -2.765 2.185", "O -0.019 -1.738 0.257", "Al -0.678 -0.712 -1.205", "O -1.232 0.488 -2.647", "Cl -2.775 -1.674 -1.012", "Cl 0.003 -2.282 -2.790", "F -2.019 0.214 2.470", "F 0.473 2.298 -2.624", "O 1.060 0.159 -1.291", "O -1.261 0.698 -0.013", "O -0.124 3.091 -0.223", "H 2.834 0.146 1.410", "H -1.578 0.505 0.903", "H 2.760 -3.020 1.650", "H 1.043 1.040 -1.757", "H -1.274 0.055 -3.515", "H -0.605 1.293 -2.746", "H -1.145 -0.392 2.758", "H -0.828 1.600 -0.016", "H 1.505 0.260 -0.396", "H -0.465 -2.598 0.284", "H 0.186 -0.947 3.895", "H 0.112 2.937 -1.179", "H -0.787 3.798 -0.229"], "saddle 1": ["O 2.740 -1.473 -1.133", "Al 1.223 -0.710 -0.675", "O 2.190 0.233 0.740", "O 0.619 0.791 -1.476", "O 0.036 -1.208 0.636", "Al -1.856 -1.061 0.836", "O 1.075 3.248 -0.266", "Cl -4.090 -0.446 0.870", "Cl -1.920 -2.549 2.531", "F -1.695 0.817 -1.010", "F 0.613 1.794 1.900", "O -2.044 -2.038 -0.668", "O -1.511 0.527 1.829", "O 0.149 -1.816 -1.870", "H 2.685 -2.125 -1.843", "H 1.616 0.893 1.260", "H -0.642 0.837 -1.270", "H 0.942 1.654 -1.129", "H 1.979 3.588 -0.192", "H 0.893 2.813 0.605", "H 3.019 0.676 0.504", "H -2.877 -1.909 -1.140", "H -0.814 -1.947 -1.503", "H -0.622 1.052 1.837", "H -2.246 1.153 1.915", "H 0.084 -1.541 -2.797", "H 0.453 -1.254 1.510"], "intermediate 1": ["O 1.066 -1.877 -0.183", "Al 1.872 -0.313 0.116", "O 3.562 -0.137 0.556", "O 2.286 -0.205 -1.860", "O 0.703 1.041 -0.220", "Al -0.890 1.154 -1.279", "O -1.791 1.563 0.418", "Cl -2.970 1.290 -2.308", "Cl -0.406 3.436 -1.601", "F 0.005 0.657 -2.750", "F -1.062 0.190 2.407", "O -1.206 -0.761 -0.948", "O -2.614 -1.550 1.211", "O 1.370 -0.192 1.997", "H -2.078 -0.941 1.784", "H 4.194 -0.115 -0.174", "H 1.473 0.086 -2.358", "H 2.614 -1.009 -2.292", "H -2.760 1.535 0.381", "H -1.498 1.036 1.236", "H -3.529 -1.244 1.300", "H -0.378 -1.285 -0.727", "H -1.843 -1.004 -0.224", "H 0.962 1.923 0.085", "H 0.818 -2.372 0.611", "H 0.374 -0.068 2.199", "H 1.727 -0.839 2.625"], "saddle 2": ["O -1.860 2.131 -2.003", "Al -0.628 1.002 -1.513", "O -0.985 -0.709 -1.838", "O 0.943 1.434 -2.149", "O -0.518 0.876 0.302", "Al -1.566 0.185 1.690", "O -2.148 -1.167 0.430", "Cl -0.226 1.407 3.134", "Cl -3.359 1.497 1.538", "F 0.565 -1.676 1.567", "F -1.979 -0.945 2.935", "O 2.583 0.132 1.869", "O 1.064 -2.036 -0.712", "O 2.857 -0.070 -0.919", "H -2.680 2.142 -1.490", "H -1.372 -0.973 -2.684", "H 2.230 0.560 -1.360", "H 1.146 2.369 -2.286", "H -2.123 -2.080 0.757", "H -1.775 -1.151 -0.506", "H 1.808 -1.377 -0.860", "H 2.113 0.894 2.247", "H 0.129 1.491 0.684", "H 0.772 -1.871 0.502", "H 0.300 -1.656 -1.226", "H 1.889 -0.563 1.852", "H 2.820 0.153 0.038"], "intermediate 2": ["O 1.347 -0.062 -2.102", "Al 0.576 1.034 -0.657", "O 1.393 2.433 -1.338", "O -1.122 0.600 -1.071", "O 1.263 -0.174 0.517", "Al 0.461 -1.303 1.891", "O -1.274 -1.224 0.839", "Cl 2.490 -1.378 3.061", "Cl -0.726 -2.633 3.426", "F -0.071 0.202 2.729", "F 0.907 -2.720 0.887", "O -2.655 2.465 0.112", "O -0.085 2.020 0.921", "O 0.664 -2.563 -1.737", "H 1.107 -1.042 -2.056", "H 1.276 3.262 -0.856", "H 1.220 0.233 -3.018", "H -1.268 0.186 -1.933", "H -2.047 -1.074 1.403", "H -1.330 -0.557 0.091", "H 1.250 -3.230 -2.125", "H -2.797 3.244 -0.446", "H 2.061 -0.618 0.198", "H -1.000 2.374 0.795", "H -0.122 1.415 1.715", "H -2.273 1.776 -0.490", "H 0.758 -2.665 -0.755"], "saddle 3": ["O 0.645 -0.321 -1.996", "Al -0.711 0.737 -1.369", "O -0.916 1.928 -2.621", "O -2.082 -0.329 -1.074", "O -0.146 1.288 0.198", "Al -0.676 -0.489 2.387", "O -2.388 -0.477 1.463", "Cl -1.292 -1.766 4.113", "Cl -1.282 1.619 3.158", "F -0.233 -1.702 1.186", "F 1.007 -0.174 2.769", "O 0.529 -2.754 -1.101", "O 2.402 1.348 0.962", "O 3.092 0.314 -1.425", "H 0.597 -1.300 -1.733", "H -1.519 2.666 -2.462", "H 1.608 -0.033 -1.832", "H -2.815 -0.397 -1.700", "H -2.976 0.247 1.731", "H -2.347 -0.459 0.439", "H 3.467 1.037 -1.951", "H 0.211 -2.472 -0.210", "H -0.678 1.909 0.717", "H 1.467 1.440 0.632", "H 2.265 0.729 1.705", "H -0.193 -3.279 -1.479", "H 2.963 0.689 -0.510"], "the products' complex": ["O 0.339 -0.336 -1.036", "Al -0.524 1.194 -0.520", "O -0.298 2.272 -1.874", "O -2.158 0.703 -0.109", "O 0.133 1.677 1.039", "Al -0.545 -2.085 2.437", "O -2.146 -1.488 1.366", "Cl 1.346 -2.762 3.660", "Cl -1.161 -4.260 1.743", "F 0.478 -1.847 0.979", "F -1.570 -2.124 3.871", "O 2.549 -0.178 -2.370", "O -0.249 -0.179 2.840", "O 2.075 2.363 -3.139", "H 0.425 -1.000 -0.282", "H -0.726 3.140 -1.845", "H 1.213 -0.308 -1.558", "H -2.780 0.543 -0.832", "H -2.139 -0.650 0.805", "H -2.463 -2.205 0.794", "H 1.907 2.482 -4.085", "H 2.462 0.737 -2.752", "H 1.050 1.983 1.072", "H -0.089 0.537 2.142", "H -0.868 0.184 3.491", "H 2.562 -0.778 -3.131", "H 1.177 2.385 -2.708"]}, "run_times": ["search by a learned potential (OrbMol-v2) plus a model of solvation (27 atoms): 617 s on 32 vCPUs (Intel Xeon).", "convergence of saddles, with the descents to their ends, by B3LYP-D4 in C-PCM water, in PySCF, 12 runs (27 atoms): 528 to 4,921 s each on 16 vCPUs (AMD EPYC, Intel Xeon).", "relaxation of the lowest candidates by B3LYP-D4 in C-PCM water, in PySCF, 10 runs (27 atoms): 96 to 647 s each on 16 vCPUs (AMD EPYC, Intel Xeon).", "search by a learned potential (OrbMol-v2) plus a model of solvation, 7 runs (12 to 27 atoms): 82 to 2,451 s each on 16 vCPUs (AMD EPYC).", "vibrations by B3LYP-D4 in C-PCM water, in PySCF, 12 runs (27 atoms): 681 to 1,133 s each on 32 vCPUs (AMD EPYC, Intel Xeon).", "def2-TZVPD single points in PySCF, in four functionals in SMD water, and in ωB97M-V also in C-PCM and a vacuum, 16 runs (27 atoms): 680 to 998 s each on 8 vCPUs (AMD EPYC, Intel Xeon).", "relaxation of the lowest candidates by B3LYP-D4 in C-PCM water, in PySCF, 2 runs (15 atoms): 186 to 209 s each on 8 vCPUs (AMD EPYC).", "vibrations by B3LYP-D4 in C-PCM water, in PySCF, 2 runs (15 atoms): 258 to 293 s each on 16 vCPUs (AMD EPYC).", "def2-TZVPD single points in PySCF, in four functionals in SMD water, and in ωB97M-V also in C-PCM and a vacuum, 7 runs (2 to 15 atoms): 11 to 371 s each on 4 vCPUs (AMD EPYC, Intel Xeon).", "relaxation of the lowest candidates by B3LYP-D4 in C-PCM water, in PySCF, 7 runs (2 to 12 atoms): 12 to 145 s each on 4 vCPUs (AMD EPYC, Intel Xeon).", "vibrations by B3LYP-D4 in C-PCM water, in PySCF, 6 runs (2 to 12 atoms): 7 to 189 s each on 4 vCPUs (AMD EPYC, Intel Xeon).", "search by a learned potential (OrbMol-v2) plus a model of solvation, 3 runs (2 to 10 atoms): 11 to 229 s each on 4 vCPUs (AMD EPYC)."]}